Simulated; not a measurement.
{"formula": "Mn3Pd7Cu2", "space_group": "Fmmm", "property": "electric field gradients and quadrupole couplings", "method": {"name": "r²SCAN", "program": "our DFT code", "known_error": "In our tests on 74 crystals, none a known magnet or with a U, 83 quadrupole couplings lay typically 10% from the measured ones, but small ones can be far off, and in four salts with nearly degenerate d orbitals Fe's Mössbauer splittings were mostly 1.6 to 3 times too large."}, "notes": ["The gradients are for atoms at rest. Vzz is the tensor's principal value of largest size. A coupling is the size of eQVzz/h, for the isotope's tabulated quadrupole moment Q (Stone, IAEA, INDC(NDS)-0833, 2021). A site's number counts its element's sites in the structure's order.", "The gradients are those of the magnetic state, whose order, uneven filling of the orbitals or slight distortion can give a site a gradient or an asymmetry that the structure's symmetry forbids. Where it makes a site's atoms differ, the largest is given. An NQR line leaves out the hyperfine field of that order, which would split it.", "The remaining notes are on the crystal's structure and ground state.", "A non-collinear magnetic order, of which none was calculated, may be lower.", "r²SCAN can give a metal moments that are too large, or that the real one lacks, and can choose the wrong order."], "caution": "Some of these results are doubtful; see the notes after them.", "structure": {"cell": {"a": 5.657, "b": 7.151, "c": 17.047}, "sites": [["Mn", "4a", 0, 0, 0], ["Mn", "8i", 0, 0, 0.3329], ["Pd", "4b", 0, 0, 0.5], ["Pd", "8f", 0.25, 0.25, 0.25], ["Pd", "16j", 0.25, 0.25, 0.0865], ["Cu", "8i", 0, 0, 0.1676]], "relaxed_in": "r²SCAN", "starting_structure": "a calculated one from the Alexandria database"}, "values": {"sites": {"Mn1": {"Vzz_1e21_V_per_m2": 0.77, "asymmetry": 0.36, "isotope": "55Mn", "quadrupole_coupling_size_MHz": 6.18, "highest_NQR_line_MHz": 1.81}, "Mn2": {"Vzz_1e21_V_per_m2": -0.83, "asymmetry": 0.62, "isotope": "55Mn", "quadrupole_coupling_size_MHz": 6.6, "highest_NQR_line_MHz": 1.86}, "Pd1": {"Vzz_1e21_V_per_m2": -2.0, "asymmetry": 0.54, "isotope": "105Pd", "quadrupole_coupling_size_MHz": 31.9, "highest_NQR_line_MHz": 9.11}, "Pd2": {"Vzz_1e21_V_per_m2": 5.97, "asymmetry": 0.08, "isotope": "105Pd", "quadrupole_coupling_size_MHz": 95.3, "highest_NQR_line_MHz": 28.5}, "Pd3": {"Vzz_1e21_V_per_m2": 4.17, "asymmetry": 0.13, "isotope": "105Pd", "quadrupole_coupling_size_MHz": 66.5, "highest_NQR_line_MHz": 19.9}, "Cu": {"Vzz_1e21_V_per_m2": -1.72, "asymmetry": 0.14, "Vzz_axis": "along b", "isotope": "63Cu", "quadrupole_coupling_size_MHz": 9.12, "highest_NQR_line_MHz": 4.58}}}, "ground_state": {"method": "r²SCAN", "program": "our DFT code", "energy_above_hull_meV_per_atom": 31, "magnetic_order": "antiferromagnetic"}, "notes_on_the_results": {"notes": ["By Löwdin's projections, Cu's d orbitals hold 9.79 electrons, and dxy + dx²−y² − (dxz + dyz)/2 − dz² is 0.00, with z along the axis of Vzz. These counts move charge from anions to cations, so they compare only between sites with like neighbours, and to about 0.03 electron. A positive imbalance makes Vzz more positive, but uneven p orbitals, which aren't counted, often outweigh it.", "The gradient at Pd1, Pd2 and Pd3 is what is left of large parts that cancel. In our repeats of gradients over 0.3 × 10²¹ V/m² that passed our other checks, our DFT code's and VASP's sizes differed by over a quarter at 3 of 36 sites of Pd and 12 of 55 of Pt.", "At Mn1, Mn2, Pd1, Pd2 and Pd3, a coarser mesh of k-points may change the gradient by up to a quarter, or by 0.04 × 10²¹ V/m² where it is small."]}, "run_times": {"this_property": ["Our DFT code, r²SCAN single point with electric field gradients (24 atoms, 672 k-points, spin-polarised): 3.3 min on 32 vCPUs (Intel Xeon).", "Our DFT code, r²SCAN single point with electric field gradients (24 atoms, 324 k-points, spin-polarised): 3.2 min on 16 vCPUs (AMD EPYC).", "Our DFT code, r²SCAN single point (24 atoms, 324 k-points, spin-polarised): 6.5 min on 16 vCPUs (AMD EPYC).", "Together these used 4.4 vCPU-hours."]}}